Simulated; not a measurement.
{"formula": "Fe2Pd8In", "space_group": "C2/m", "property": "magnetic ground state among collinear orders", "method": {"name": "r²SCAN", "program": "dft", "known_error": "On metals of V to Ni other than oxides and halides in our tests, it told rightly whether a magnet has a net moment or is an antiferromagnet in 82 of 96, made strong magnets' net moments 14% too large on average, and gave moments to 13 of 22 that have no magnetic order. Its competing phases and elements may have used any of our builds. Put on one zero, their energies agreed within 0.13 meV per atom in nine of ten, but about one magnetic run in fifty ended in another state."}, "notes": ["The moments are spins alone, and a site's is that within a sphere whose radius is about 0.4 of its atom's shortest bond.", "A label such as Pd1 counts that element's sites, in the structure's order.", "Moments that are too large can reverse the polarisation's sign, as they do in iron.", "r²SCAN puts the magnetic metals Cr, Fe and Co too low in energy beside many of their compounds, so one that has been made can seem unstable, most of all where that element is among its competing phases.", "In our tests r²SCAN made most magnetic metals' net moments too large, a few by over half. A weak moment can be several times too large, and even a large one may not be real."], "caution": "Some of these results are doubtful; see the notes after them.", "structure": {"cell": {"a": 13.893, "b": 3.984, "c": 6.201, "beta": 106.38}, "sites": [["Fe", "4i", 0.2768, 0, 0.3479], ["Pd", "4i", 0.1018, 0, 0.4677], ["Pd", "4i", 0.1821, 0, 0.921], ["Pd", "4i", 0.3506, 0, 0.7889], ["Pd", "4i", 0.4548, 0, 0.2728], ["In", "2a", 0, 0, 0]], "relaxed_in": "r²SCAN", "starting_structure": "a calculated one from the Alexandria database"}, "values": {"magnetic_order": "ferromagnetic", "kind_of_order_is_decided_in_this_method": true, "net_moment_μB_per_formula_unit": 8.37, "magnetisation_T": 0.59, "site_moments_μB": {"Fe": 3.51, "Pd1": 0.24, "Pd2": 0.21, "Pd3": 0.23, "Pd4": 0.14}, "spin_polarisation_at_fermi_level_percent": -44, "list_of_orders": [{"order": "parallel spins", "energy_meV_per_magnetic_atom": 0}, {"order": "spins opposed in none of the Fe–Fe pairs at 2.98 Å, none at 4.62 Å and half at 5.94 Å", "energy_meV_per_magnetic_atom": 10.2}, {"order": "spins opposed in none of the Fe–Fe pairs at 2.98 Å, none at 4.62 Å and all at 5.94 Å", "energy_meV_per_magnetic_atom": 17.8}, {"order": "spins opposed in none of the Fe–Fe pairs at 2.98 Å, all at 4.62 Å and none at 5.94 Å", "energy_meV_per_magnetic_atom": 46}, {"order": "spins opposed in all of the Fe–Fe pairs at 2.98 Å, none at 4.62 Å and none at 5.94 Å", "energy_meV_per_magnetic_atom": 79}]}, "ground_state": {"method": "r²SCAN", "program": "dft", "energy_above_hull_meV_per_atom": 21}, "notes_on_the_results": {"notes": ["By their coarse meshes of k-points, the list's energies can be several meV off.", "The polarisation is averaged over about 0.1 eV, and is negative since it favours the minority spin.", "This is the lowest state found from 14 collinear starts. The list's distances and energies, per Fe, are from rougher runs with fewer k-points, on the structure relaxed from parallel spins. With the two compared states relaxed and with the full k-points, the best other state of short period (spins opposed in none of the pairs at 2.98 Å, none at 4.62 Å and all at 5.94 Å) lies 16.9 meV per Fe higher. An order that turns over less often, as with two layers up and two down, or unevenly, as with one spin in four, lies closer to parallel spins, at +9.0 meV per Fe with the full k-points, but isn't counted as the best other state. The list leaves out further states, from +54 up."]}}